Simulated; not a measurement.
{"formula": "TaPd4Cu3", "space_group": "I4/mmm", "property": "optical response and colour of a metal", "method": {"name": "r²SCAN", "program": "dft", "known_error": "In our tests on 21 metals, its reflectance near 633 nm missed the measured one by 4 percentage points in the median, but by 19 to 28 in copper, TiN and AuAl₂, and in an earlier test by 38 in VN."}, "notes": ["The spectrum is that of independent particles, without local fields or spin–orbit coupling. The free electrons' damping isn't calculated, but taken as 0.1 eV. The transitions between bands are smeared by 0.1 eV, and their lifetimes, which would smooth peaks and dips, are left out.", "A reflectance is a flat surface's at normal incidence, and the colour is that of its mirror reflection in daylight. They and ε are means over polarisations. The film is free-standing and has that mean ε, and the sunlight is AM1.5G. The sphere is far smaller than the wavelength, and a value for a range is a mean over photon energy.", "r²SCAN puts the filled d bands of Cu too high, so any transitions from them begin too low, in a true metal by some tenths of an eV.", "The lowest plasmon is taken as the first energy at which ε₁ rises through zero with an ε₂ under 2, or under 5 if that zero is sharp."], "values": {"unscreened_plasma_energy_of_free_electrons_eV": 3.7, "least_unscreened_plasma_energy_over_polarisations_eV": 3.46, "polarisation_of_plasmon_and_onset": "none, as they are those of the mean ε", "lowest_plasmon_eV": null, "interband_onset_eV": null, "reflectance_percent": {"450 nm": 65, "550 nm": 62, "633 nm": 61, "650 nm": 61}, "permittivity_at_633_nm": {"ε1": 5.8, "ε2": 37}, "interband_ε2": {"0.5 eV": 36, "0.75 eV": 21, "1 eV": 27, "1.25 eV": 29, "1.5 eV": 40, "2 eV": 36, "3 eV": 18, "5 eV": 6.8}, "colour_CIELAB": {"L*": 83, "a*": 1, "b*": -2, "C*": 2}, "sunlight_absorbed_by_an_opaque_piece_percent": 40, "daylight_through_a_10_nm_film_percent": 12, "width_of_hyperbolic_range_eV": 0.0, "absorption_of_a_small_sphere_in_water_um2_per_um3": {"400 to 700 nm": 9.5, "700 to 1350 nm": 3.0}, "mean_interband_ε2_from_800_to_2500_nm": 29}, "structure": {"cell": {"a": 3.927, "c": 14.494}, "sites": [["Ta", "2a", 0, 0, 0], ["Pd", "8g", 0, 0.5, 0.1253], ["Cu", "2b", 0, 0, 0.5], ["Cu", "4e", 0, 0, 0.2541]], "relaxed_in": "r²SCAN", "starting_structure": "a calculated one from the Alexandria database"}, "ground_state": {"method": "r²SCAN", "program": "dft", "energy_above_hull_meV_per_atom": 44, "magnetic_order": "none"}, "notes_on_the_results": {"notes": ["The free electrons' plasma energy is 3.70 eV (3.8 across c and 3.5 along c). The mean ε₁ first rises through zero at 0.69 eV, but with an ε₂ of 27 that is too damped to count as a plasmon. The mean ε has no plasmon up to 24 eV.", "Up to 8 eV, the mean ε₂ of the transitions between bands has a local peak of 41 at 1.5 eV. It is already over 1 at 0.3 eV, the lowest energy that is looked at, so no onset is given.", "The absorption of a small sphere of it in water has no strong, clear peak between 0.5 and 5 eV, but rises to 78 μm² per μm³ by 5 eV. The sphere's plasmon needs ε₁ near −3.5 and a small ε₂.", "From 2.04 eV to 2.53 eV, ε₁ is negative for one polarisation and positive for another, and that is the widest of several such stretches. But to count as hyperbolic it has to be larger in size than ε₂ in both, and no such range is 0.05 eV wide. Within that stretch it comes nearest at 2.32 eV, where ε is −5.9 + 29i across c and 7.5 + 38i along c."]}, "run_times": {"this_property": ["r²SCAN single point with independent-particle optics (8 atoms, 512 k-points, 133 bands, k·p interpolation between the k-points): 93 s on 4 vCPUs (AMD EPYC)."]}}